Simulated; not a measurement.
{"formula": "Rh6CuZn", "space_group": "C2/m", "property": "Bader charges", "method": {"name": "r²SCAN, with Bader's analysis of the density", "program": "our DFT code", "known_error": "In our tests on over 100 crystals, our DFT code's and VASP's mean charges of an element differed by 0.01 e in the median, and by about 0.3 e at most, in perchlorates, where our DFT code's match a calculation with all the electrons."}, "notes": ["Sites are numbered by element in the order of the structure's list, and are given only where an element's atoms differ by 0.05 e or more.", "A Bader charge is not an oxidation state: in a salt it's usually smaller, and in an alloy it also counts how the atoms share the space.", "Our own script averages the atoms' charges, and gives any maximum of the density on a bond between two like atoms of a non-metal or metalloid to those atoms.", "Electrons between the atoms, as in an electride, count as an atom's unless the density has a maximum there."], "values": {"mean_charges_e": {"Rh": -0.12, "Cu": 0.23, "Zn": 0.5}, "charges_of_unlike_sites_e": {"Rh1": -0.16, "Rh2": -0.12, "Rh3": -0.09}, "mean_basin_volumes_Å3": {"Rh": 14.5, "Cu": 10.4, "Zn": 10.2}}, "structure": {"cell": {"a": 8.456, "b": 3.763, "c": 7.534, "beta": 116.48}, "sites": [["Rh", "4i", 0.2494, 0, 0.3739], ["Rh", "4i", 0.2508, 0, 0.8759], ["Rh", "4i", 0.4998, 0, 0.2485], ["Cu", "2a", 0, 0, 0], ["Zn", "2c", 0, 0, 0.5]], "relaxed_in": "r²SCAN", "starting_structure": "a calculated one from the Alexandria database"}, "ground_state": {"method": "r²SCAN", "program": "our DFT code", "energy_above_hull_meV_per_atom": 21, "magnetic_order": "none"}, "run_times": {"this_property": ["Our DFT code, r²SCAN single point with Bader charges (8 atoms, 882 k-points): 18 s on 16 vCPUs (AMD EPYC)."]}}